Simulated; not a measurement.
{"formula": "DyHoTm2N4", "space_group": "P2/m", "property": "refractive index and optical absorption", "method": {"name": "r²SCAN by independent particles, moved to HSE06's gap, without excitons, local fields, phonons or spin–orbit coupling", "program": "our DFT code", "known_error": "We have no test with 4f electrons held in the core, and in our tests on 54 other crystals with direct gaps over 1.2 eV, it missed the refractive index measured below the gap by 3% on average."}, "notes": ["The onsets share the error of HSE06's gap. In our tests on six semiconductors with 4f electrons in the core, HSE06's gap was narrower than the measured one, mostly an edge of absorption, by 0.35 eV on average and by up to 0.6.", "The remaining notes are on the crystal's structure and ground state.", "Dy, Ho and Tm are calculated as trivalent, with their 4f electrons held in the core, so those moments and levels are left out. Their PAW files are pslibrary's, regenerated with an added f projector that was set by agreement with VASP.", "Tm's empty 4f level may really lie below the conduction band, and narrow the gap."], "caution": "The crystal's structure or ground state is in some doubt; see the notes after the results.", "structure": {"cell": {"a": 5.911, "b": 3.413, "c": 5.912, "beta": 109.47}, "sites": [["Dy", "1a", 0, 0, 0], ["Ho", "1e", 0.5, 0.5, 0], ["Tm", "1f", 0, 0.5, 0.5], ["Tm", "1g", 0.5, 0, 0.5], ["N", "2m", 0.2495, 0, 0.7465], ["N", "2n", 0.252, 0.5, 0.254]], "relaxed_in": "r²SCAN", "starting_structure": "a calculated one from the Alexandria database"}, "values": {"refractive_index_at_long_wavelengths": 3.01, "electronic_permittivity": 9.05, "refractive_index_at_589_nm": 2.97, "birefringence_at_long_wavelengths": 0.003, "birefringence_at_589_nm": 0.006, "abbe_number": null, "onset_of_direct_absorption_at_1_per_μm_eV": 1.31, "onset_above_band_gap_eV": 0.38, "onset_of_direct_absorption_at_10_per_μm_eV": 1.46, "direct_absorption_at_589_nm_per_μm": 20, "efficiency_of_an_ideal_solar_cell_0.5_μm_thick_by_direct_absorption_percent": 20.8}, "ground_state": {"method": "r²SCAN", "program": "our DFT code", "energy_above_hull_meV_per_atom": 5, "magnetic_order_without_4f_moments": "none"}, "notes_on_the_results": {"notes": ["Every transition is moved up by 0.49 eV, which makes the least direct gap 0.93 eV, as in HSE06. That is also its band gap.", "The transition across r²SCAN's least direct gap, at Γ, is forbidden or nearly so: its Kane energy 2|p|²/m is under 0.01 eV. The first transition at that point whose mean Kane energy is 1 eV or more lies 0.44 eV higher.", "Direct absorption that is under 1 per μm, but can still matter in a thick piece, begins at the least direct gap of 0.93 eV.", "Up to 8 eV, the mean ε₂, smoothed by 0.1 eV, has a peak of 5.8 at 1.8 eV.", "Light of 589 nm lies above the direct gap, so the index there is the real part of a complex one, which we haven't tested and which can change fast with the wavelength. The mean index doesn't rise from 656 nm to 486, where it is 3.12 and 2.77, so it has no Abbe number.", "Sunlight (AM1.5G) offers 51.9 mA/cm² above the band gap of 0.93 eV, of which a film 500 nm thick on a mirror, with no reflection at its front, absorbs 35.9. With only the radiative loss of a perfect absorber with that gap, a film's efficiency would be 20.8%. That is as uncertain as the absorption near the edge.", "The shift exceeds the gap that it corrects, so the strength of the absorption near the edge is uncertain. The 4f electrons of Dy, Ho and Tm are held in the core, so every transition from or to them is missing, and the real crystal can absorb light below these onsets.", "The remaining notes are on the crystal's structure and ground state.", "In r²SCAN, a gap as narrow as this crystal's is often half the real one, or less."]}, "run_times": {"this_property": ["Our DFT code, HSE06 single point with band energies (8 atoms, 128 k-points, bands at 2 k-points): 2.8 min on 16 vCPUs (Intel Xeon).", "Our DFT code, r²SCAN single point with independent-particle optics (8 atoms, 250 k-points, 77 bands, k·p interpolation between the k-points): 74 s on 4 vCPUs (Intel Xeon).", "Our DFT code, r²SCAN single point with independent-particle optics (8 atoms, 250 k-points, 1 k-point for the optics, 30 empty bands): 31 s on 4 vCPUs (Intel Xeon).", "Together these used 51 vCPU-minutes."]}}